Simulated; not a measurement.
{"formula": "CsVO3", "space_group": "Pbcm", "property": "relaxed structure and ground state", "method": {"name": "revPBE", "program": "dft", "in_general": "The crystal is relaxed with density functional theory in a plane-wave PAW code, using revPBE, a GGA functional, with spin. DFT starts from a learned potential's guess (PET-MAD or PET-OMat) where that lies near the starting structure, and from the starting structure too where the guess goes far. A few collinear magnetic orders are tried wherever a moment survives, and the relaxation keeps the starting symmetry unless such an order lowers it. All this is at 0 K, for perfectly ordered crystals, without zero-point energy, spin–orbit coupling, a Hubbard U or long-range dispersion forces."}, "structure": {"cell": {"a": 6.222, "b": 14.885, "c": 5.764}, "sites": [["Cs", "4d", 0.1928, 0.119, 0.25], ["V", "4d", 0.2812, 0.8149, 0.25], ["O", "4c", 0.8082, 0.25, 0], ["O", "4d", 0.1577, 0.9137, 0.25], ["O", "4d", 0.4547, 0.3283, 0.25]], "relaxed_in": "revPBE", "starting_structure": "a measured one from the Crystallography Open Database", "before_relaxation": {"space_group": "Pbcm", "cell": {"a": 5.393, "b": 12.249, "c": 5.786}, "sites": [["Cs", "4d", 0.0817, 0.099, 0.25], ["V", "4d", 0.4511, 0.8277, 0.25], ["O", "4c", 0.4545, 0.25, 0], ["O", "4d", 0.1512, 0.8459, 0.25], ["O", "4d", 0.4099, 0.4467, 0.25]]}}, "values": {"volume_Å3_per_atom": 26.69, "density_g_per_cm3": 2.88, "formation_energy_eV_per_atom": -2.308, "band_gap_eV": 3.09, "least_direct_gap_eV": 3.11, "magnetic_order": "none"}, "measured": ["The calculation began from the structure of COD 1527493 (Hawthorne and Calvo, Journal of Solid State Chemistry 22, 157, 1977)."], "notes_on_the_results": {"notes": ["Relaxed CsVO₃: space group Pbcm, 20 atoms in the primitive cell, 26.69 Å³ per atom, 2.88 g/cm³", "Neighbours: Cs has 8 O at 3.06 to 3.65 Å. V has 4 O (2 at 1.66 and 2 at 1.82 Å) [VO₄ tetrahedron, uneven bonds, angles 105 to 112°]. O1 has 2 V at 1.82 Å (144° apart) and 2 Cs at 3.41 Å. O2 has 1 V at 1.66 Å and 3 Cs (1 at 3.06 and 2 at 3.65 Å). O3 has 1 V at 1.66 Å and 3 Cs (2 at 3.40 and 1 at 3.52 Å). The shortest V–V distance is 3.47 Å.", "DFT ends in this structure from a learned potential's guess, which lay near the starting structure.", "Formation energy: −2.308 eV per atom, from bcc Cs (space group Im-3m), bcc V (space group Im-3m) and O₂ molecules.", "Magnetism: no moments survive from a start with parallel spins.", "Band gap (revPBE): 3.09 eV, indirect, from the zone-boundary point k = (0.5, 0, 0.5) to the zone-boundary point k = (0.5, 0, 0). The least direct gap is 3.11 eV, at the zone-boundary point k = (0.5, 0, 0). Here k is in the reciprocal axes of the conventional cell."]}, "run_times": {"this_calculation": ["revPBE single point, 2 runs (20 atoms): 15 s (80 k-points) and 16 s (24 k-points, spin-polarised) on 4 vCPUs (AMD EPYC).", "revPBE relaxation, 2 runs (20 atoms): 9 s (18 k-points, 2 steps) and 64 s (24 k-points, 18 steps) on 4 vCPUs (AMD EPYC).", "revPBE single point with band energies (20 atoms, 18 k-points, bands at 49 k-points): 8 s on 16 vCPUs (Intel Xeon).", "revPBE single point with band energies (20 atoms, 18 k-points, bands at 26 k-points): 30 s on 4 vCPUs (AMD EPYC).", "Together these used 11 vCPU-minutes."]}}